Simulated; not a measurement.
{"formula": "Ta2V3Ru", "space_group": "R-3m", "property": "relaxed structure and formation energy", "method": {"name": "r²SCAN", "program": "dft", "known_error": "On alloys and other crystals with few anions or none in our tests, it missed measured formation enthalpies by 0.05 eV per atom and volumes by 1.5% on average. Its competing phases and elements may have used any of our builds. Put on one zero, their energies agreed within 0.13 meV per atom in nine of ten, but about one magnetic run in fifty ended in another state."}, "notes": ["A learned potential took the relaxation's first steps, and DFT finished it. No distortion of lower symmetry was looked for, except any that an order of spins or orbitals brings, so the crystal may be unstable against one.", "The values with spin–orbit coupling rest on a further run, with no atom moved. All the others leave it out.", "The hull is built from a list of measured and predicted phases of these elements, in the same method. Most of those were relaxed by a learned potential and then loosely by DFT, which in a few left the potential's cell as it was.", "In our tests the cohesive energies of 22 transition metals missed by 0.4 eV per atom on average, and a compound carries its elements' errors in proportion.", "The states at the Fermi level are averaged over about 0.1 eV.", "The formation energy is relative to bcc Ta, bcc V and hcp Ru.", "Our list of phases has no other structure of this formula, so none was compared."], "values": {"formation_energy_eV_per_atom": -0.316, "energy_above_hull_meV_per_atom": 0, "cohesive_energy_eV_per_atom": 6.35, "band_gap_eV": 0.0, "states_at_fermi_level_per_eV_per_atom": 0.69, "unenhanced_sommerfeld_coefficient_mJ_per_K2_per_mol_of_atoms": 1.62, "density_g_per_cm3": 11.36, "volume_Å3_per_atom": 15.0, "magnetic_order": "none", "formation_energy_with_spin_orbit_eV_per_atom": -0.32, "band_gap_with_spin_orbit_eV": 0.0, "states_at_fermi_level_with_spin_orbit_per_eV_per_atom": 0.7, "dimensions_of_bonding": 3, "is_polar": false, "nearest_neighbours_Å": {"V–Ru": 2.51, "Ta–V": 2.93}, "neighbours": {"Ta": "9 V (3 at 2.93 and 6 at 2.96 Å), 3 Ru at 2.96 Å and 4 Ta at 3.08 Å", "V": "2 Ru at 2.51 Å, 4 V at 2.52 Å and 6 Ta (2 at 2.93 and 4 at 2.96 Å) [icosahedron]", "Ru": "6 V at 2.51 Å and 6 Ta at 2.96 Å [icosahedron]"}, "lowest_mixture_of_other_formulas": [{"formula": "Ta2VRu", "space_group": "P4/mmm", "share_of_atoms": 0.444, "formation_energy_eV_per_atom": -0.354, "structure_is_from": "OQMD"}, {"formula": "TaV2", "space_group": "P6_3/mmc", "share_of_atoms": 0.333, "formation_energy_eV_per_atom": -0.136, "structure_is_by_analogy": true}, {"formula": "V3Ru", "space_group": "Immm", "share_of_atoms": 0.222, "formation_energy_eV_per_atom": -0.341, "structure_is_by_analogy": true}], "energy_above_that_mixture_meV_per_atom": -38}, "structure": {"cell": {"a": 5.044, "c": 12.253}, "sites": [["Ta", "6c", 0, 0, 0.3741], ["V", "9d", 0.5, 0, 0.5], ["Ru", "3a", 0, 0, 0]], "relaxed_in": "r²SCAN", "before_relaxation": {"source": "a calculated one from the Alexandria database", "space_group": "R-3m", "cell": {"a": 5.063, "c": 12.372}, "sites": [["Ta", "6c", 0, 0, 0.3742], ["V", "9d", 0.5, 0, 0.5], ["Ru", "3a", 0, 0, 0]]}}, "notes_on_the_results": {"notes": ["The TaV₂ in the mixture lies 15 meV per atom below a measured form, which is in space group Fd-3m (COD 1527465).", "The relaxed crystal is itself among the listed phases, one from Alexandria.", "No lower state came from starting with parallel or opposed spins."]}, "run_times": {"relaxation_and_ground_state": ["The learned potential PET-OMat, first guess at the structure, which DFT may not use (6 atoms): 7 s on 4 vCPUs (Intel Xeon).", "r²SCAN single point, 11 runs: from 6 s (6 atoms, 7×7×7 k-mesh, light settings) to 19 s (12 atoms, 242 k-points, spin-polarised, light settings) on 4 vCPUs (AMD EPYC), summing to 1.8 min.", "r²SCAN single point, 3 runs (12 atoms, spin-polarised, light settings): from 13 s (242 k-points) to 20 s (256 k-points) on 16 vCPUs (AMD EPYC), summing to 49 s.", "r²SCAN relaxation (6 atoms, 432 k-points, 5 steps): 13 s on 4 vCPUs (AMD EPYC).", "r²SCAN single point with band energies (6 atoms, 8×8×8 k-mesh, bands at 247 k-points): 17 s on 4 vCPUs (AMD EPYC).", "r²SCAN single point with density of states (6 atoms, 6×6×6 k-mesh, 12×12×12 k-mesh for the density of states): 13 s on 4 vCPUs (AMD EPYC).", "r²SCAN+SOC single point with density of states (6 atoms, 6×6×6 k-mesh, 12×12×12 k-mesh for the density of states): 15 s on 16 vCPUs (AMD EPYC).", "Together these used 28 vCPU-minutes."]}}